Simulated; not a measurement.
{"step": "cyclo[C(CH2CH3)CH2CH2CH2CH2CH2]* → cyclo[C(CH2CH3)CH2CH2CH2CH2CH]* + H*", "face": "Mo(110)", "about": "Part of a network of reactions for the thermal atomic layer deposition of Mo on itself. The slab was cut from the crystal at rev-vdW-DF2's lattice (a = 3.149 Å), and is 6.7 Å thick, with its lowest 50% of atoms held. In rev-vdW-DF2's tests of this slab with Cl, CO and an adatom, a finer k-mesh than the energies' moved an energy of adsorption by up to 0.03 eV (1.5%), a wider cell (where the site was the same) by 0.02 eV (0.8%), and more held layers by 0.02 eV (0.9%), where the percentages are of those energies' mean size. ", "method": "Plane-wave PAW DFT in our DFT code. rev-vdW-DF2 made the structures and vibrations, from starts that learned potentials proposed, and r²SCAN+rVV10, optB88-vdW and RPBE are single points on those structures. optB88-vdW is close kin to rev-vdW-DF2, so their agreement shows little, and RPBE has no dispersion, so it binds large fragments too weakly. A star marks what is adsorbed. Each fragment is alone in its cell on a clean face, where a film that grows is crowded and rough. Energies are electronic, with no zero-point energy unless they say so. The slab is Mo64, with its lowest 32 atoms held, in a cell of 1.12 nm² by 25 Å, with a dipole correction. Its k-mesh is 2×2 shifted for structures and 3×3 for energies, which are extrapolated from a Gaussian smearing of 0.2 eV. Each energy had a search for lower electronic states. rev-vdW-DF2's also tested for a magnet, and the other methods have spin only where it found one. Wavenumbers are with the slab held still, so by the reduced mass the stretch of a bond to one of its atoms is too low, by up to about half where that atom is much the lighter. Reactants and products are each at their lowest found, and apart, from runs that aren't among those timed here. Atoms count as bonded within 1.22 times the sum of their covalent radii plus 0.1 Å, and hollows of different stacking aren't told apart.", "search": "The learned potential PET-MAD began 18 scans and 40 guesses with the bonds half made, and refined the lowest, which it also tried at 24 other places. DFT tried 3 of the lowest paths, and a lower one may exist. Moves between sites and conformers are taken to be faster than the step. One calculator jumped between all these structures, which is the likely cause of any warning on its trajectory's energy.", "known_errors": ["Against 15 barriers of small molecules on Ru, Rh, Ir and NiAl, derived from measurements (three are those of functionals that match molecular beams, one of them RPBE), the mean absolute error was 0.41 eV (46% of the mean size) in rev-vdW-DF2, 0.50 (55%) in r²SCAN+rVV10, 0.35 (39%) in optB88-vdW and 0.16 (18%) in RPBE. On average rev-vdW-DF2 put the 7 from the gas 0.56 eV (77%) too low, the 5 splittings on the surface 0.29 eV (31%) too low and the 3 recombinations 0.28 eV (22%) too high. In rev-vdW-DF2, 29 differences between them of over 0.2 eV (0.87 on average) were 58% off, and 86% had the right sign. So rev-vdW-DF2 missed our pass mark (0.2 eV and 25%, with differences under 50% off and 85% right in sign). RPBE met it. Trends between faces are barely tested. No measured case had a halogen, a precursor or a large ligand, or was on Mo or a silicide.", "A random 162 steps were searched again on PET-MAD alone, about three times as hard and from another seed. In rev-vdW-DF2 its top was over 0.1 eV lower (about 14% of a typical barrier) in 24, and that much higher in 11. Only 10 of the lower ones were converged saddles that lead to the products, and those were at most 0.5 eV lower.", "As a test of the program alone, VASP made r²SCAN+rVV10 single points on the same structures for 1099 steps of smaller fragments without spin. Its barriers differed from our DFT code's by a mean 0.004 eV (0.6% of their mean size), and by at most 0.03."], "outcome": "The top is a saddle that was converged on DFT's forces, with a negative curvature along its mode. DFT relaxations from its two sides gave the structures before and after it. Those could stop at 0.05 eV/Å, so either may be a shelf and no true minimum.", "top_above_the_reactants_eV": {"rev-vdW-DF2": 0.19, "r²SCAN+rVV10": 0.2, "optB88-vdW": 0.21, "RPBE": 0.27, "range": "0.08 eV, 37% of their mean size (0.02 eV without RPBE)"}, "reaction_energy_eV": {"rev-vdW-DF2": -0.78, "r²SCAN+rVV10": -0.85, "optB88-vdW": -0.71, "RPBE": -0.54, "range": "0.31 eV, 43% of their mean size (0.14 eV without RPBE)", "signs": "agree"}, "rates": {"about": "By transition-state theory, at kT/h over the highest in free energy of the top and the two sides, with no tunnelling, diffusion or count of equivalent paths. Where two fragments meet, a constant is per site, and is to be multiplied by both coverages. The adsorbate's atoms vibrate harmonically on a rigid slab, with imaginary modes and those under 50 cm⁻¹ raised to that, which understates the entropy of what is loosely bound.", "°C": [200, 300, 400], "forward": {"rev-vdW-DF2_zero_point_change_to_the_top_eV": -0.11, "rev-vdW-DF2_prefactor_over_the_top_at_300_°C_per_s": "1.2e+13", "log10_rate_constant_per_s": {"rev-vdW-DF2": [12.2, 12.4, 12.6], "r²SCAN+rVV10": [12.0, 12.3, 12.5], "optB88-vdW": [11.9, 12.2, 12.4], "RPBE": [11.3, 11.7, 12.0], "range": [0.9, 0.7, 0.6], "range_without_RPBE": [0.3, 0.2, 0.2]}}, "backward": {"rev-vdW-DF2_zero_point_change_to_the_top_eV": 0.05, "rev-vdW-DF2_prefactor_over_the_top_at_300_°C_per_s": "3.5e+13", "log10_rate_constant_per_s": {"rev-vdW-DF2": [2.7, 4.7, 6.0], "r²SCAN+rVV10": [1.8, 3.9, 5.4], "optB88-vdW": [3.1, 5.0, 6.3], "RPBE": [4.3, 6.0, 7.2], "range": [2.5, 2.1, 1.8], "range_without_RPBE": [1.3, 1.1, 0.9]}}}, "in_rev-vdW-DF2": {"apart": {"cyclo[C(CH2CH3)CH2CH2CH2CH2CH2]*": "C to 1 Mo (×4); H to 1 Mo (×3)", "cyclo[C(CH2CH3)CH2CH2CH2CH2CH]*": "H to 1 Mo (×3); C to 1 Mo (×2); C to 3 Mo", "H*": "H to 3 Mo"}, "along_the_path": {"before": {"eV_against_the_top_on_the_structures_mesh": -0.06, "parting_C21–H22_Å": 1.22, "bonded": "C to 1 Mo (×4); H to 1 Mo (×3)"}, "top": {"eV_against_the_top_on_the_structures_mesh": 0.0, "parting_C21–H22_Å": 1.49, "bonded": "C to 1 Mo (×3); H to 1 Mo (×3)"}, "after": {"eV_against_the_top_on_the_structures_mesh": -0.37, "parting_C21–H22_Å": 2.33, "bonded": "C to 1 Mo (×3); H to 1 Mo (×2); C to 2 Mo; H to 3 Mo"}}, "at_the_top": {"bonds_to_the_slab_Å": {"C5–Mo(s)": [2.69], "H6–Mo(s)": [2.15], "C8–Mo(s)": [2.4], "H11–Mo(s)": [1.99], "C21–Mo(s)": [2.45], "H22–Mo(s)": [1.82]}, "own_bonds_Å": {"C1–C5": 1.54, "C5–C8": 1.52, "C8–C9": 1.53, "C9–H11": 1.15, "C9–C12": 1.54, "C12–C15": 1.52, "C15–C18": 1.52, "C8–C21": 1.46, "C18–C21": 1.53}, "bader_charge_e": -0.52, "bader_charges_e": {"C1": 0.03, "C5": -0.01, "C8": -0.19, "C9": -0.01, "C12": 0.05, "C15": 0.04, "C18": 0.05, "C21": -0.11}, "work_function_eV": {"clean": 4.84, "with_it": 3.69}, "d_band_centre_of_the_bonded_atoms_when_clean_eV": -0.21, "largest_move_of_a_slab_atom_Å": 0.16, "wavenumbers_cm-1": "754i 52 59 65 108 118 138 168 181 210 269 321 348 393 418 436 503 612 651 710 790 792 829 864 888 910 954 1001 1012 1028 1043 1072 1083 1112 1131 1142 1221 1237 1240 1276 1288 1294 1311 1321 1322 1351 1367 1406 1419 1429 1432 1441 1446 1474 1666 2386 2499 2771 2886 2888 2918 2921 2940 2969 2973 2978 2981 3005 3013", "structure_Å": "C1 0.00 0.00 4.15; H2 -0.10 1.05 4.47; H3 0.75 -0.49 4.79; H4 -0.97 -0.49 4.31; C5 0.42 -0.11 2.67; H6 -0.43 0.40 2.11; H7 0.41 -1.18 2.40; C8 1.76 0.51 2.32; C9 1.84 1.98 2.71; H10 0.84 2.38 2.94; H11 2.29 2.69 1.93; C12 2.83 2.26 3.86; H13 2.45 1.82 4.79; H14 2.91 3.35 4.01; C15 4.19 1.66 3.51; H16 4.95 1.94 4.26; H17 4.55 2.09 2.55; C18 4.09 0.14 3.41; H19 5.04 -0.29 3.05; H20 3.94 -0.26 4.43; C21 2.91 -0.35 2.57; H22 3.71 -0.82 1.40; H23 2.62 -1.37 2.84; Mo(s) -0.15 -0.11 0.04; Mo(s) 2.60 -0.09 0.15; Mo(s) 1.71 2.50 0.04"}}, "run_times": ["a search for a fragment's poses with the learned potential PET-MAD (87 atoms): 272 s on 16 vCPUs (AMD EPYC).", "a search for a step's saddles with the learned potential PET-MAD (87 atoms): 341 s on 16 vCPUs (AMD EPYC).", "rev-vdW-DF2 search for a saddle and its ends in our DFT code, with the learned potential PET-MAD choosing the steps (87 atoms): 645 s on 16 vCPUs (AMD EPYC).", "rev-vdW-DF2 relaxation of a slab in our DFT code (64 atoms): 29 s on 16 vCPUs (AMD EPYC).", "rev-vdW-DF2 single point on a slab in our DFT code, with a search for lower electronic states, 3 runs (64 to 87 atoms): 20 to 281 s each on 16 vCPUs (AMD EPYC).", "r²SCAN+rVV10 single point on a slab in our DFT code, with a search for lower electronic states, 2 runs (64 to 87 atoms): 135 to 166 s each on 16 vCPUs (AMD EPYC).", "optB88-vdW single point on a slab in our DFT code, with a search for lower electronic states, 2 runs (64 to 87 atoms): 41 to 52 s each on 16 vCPUs (AMD EPYC).", "RPBE single point on a slab in our DFT code, with a search for lower electronic states, 2 runs (64 to 87 atoms): 41 to 45 s each on 16 vCPUs (AMD EPYC).", "rev-vdW-DF2 force constants of an adsorbate by finite differences in our DFT code, 4 runs (87 atoms): 425 to 537 s each on 16 vCPUs (AMD EPYC)."]}